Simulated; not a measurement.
{"formula": "Cs2BeO2", "space_group": "C2/m", "property": "effective masses", "method": {"name": "r²SCAN without spin–orbit coupling or phonons, as the bare bands' conductivity masses, averaged over each edge's carriers at 300 K", "program": "The DFT code and BoltzTraP2 26.3.1", "known_error": "We have no test on bands as narrow as its holes', whose masses depend strongly on the functional, and whose real carriers often hop as small polarons, while in our tests the electrons' masses of 12 semiconductors were 8% off HSE06's."}, "notes": ["A carrier's mass is the harmonic mean over directions.", "The distance to the next band is the least at one k-point, among the states within 0.1 eV of the edge.", "Coordinates of k are in the reciprocal axes of the conventional cell.", "The remaining notes are on the crystal's structure and ground state.", "The gap in r²SCAN is typically 20 to 30% too narrow, by our tests."], "structure": {"cell": {"a": 12.461, "b": 5.927, "c": 8.653, "beta": 133.9}, "sites": [["Cs", "4i", 0.1224, 0, 0.3039], ["Cs", "4i", 0.2811, 0, 0.8805], ["Be", "4i", 0.4712, 0, 0.585], ["O", "4i", 0.3681, 0, 0.3304], ["O", "4i", 0.4246, 0, 0.7053]], "relaxed_in": "r²SCAN", "starting_structure": "a calculated one from the Alexandria database"}, "values": {"electron_mass_mₑ": 0.44, "electron_masses_by_direction_mₑ": {"at 19° from the normal to the bc plane": 0.4, "along b": 0.46, "at 19° from c": 0.47}, "electron_density_of_states_mass_mₑ": 0.43, "effective_density_of_conduction_states_at_300_K_per_cm3": 7.1e+18, "conduction_bottom_at": "Γ", "distance_to_the_next_conduction_band_eV": 1.55, "hole_mass_mₑ": 6.4, "hole_masses_by_direction_mₑ": {"at 2° from a": 4.0, "along b": 8.6, "at 2° from the normal to the ab plane": 9.6}, "hole_density_of_states_mass_mₑ": 5.9, "effective_density_of_valence_states_at_300_K_per_cm3": 3.6e+20, "valence_top_at": "zone-boundary point k = (0, 0, 0.5)", "distance_to_the_next_valence_band_eV": 0.01}, "ground_state": {"method": "r²SCAN", "program": "dft", "energy_above_hull_meV_per_atom": 0, "magnetic_order": "none"}, "run_times": {"this_property": ["r²SCAN single point with band energies (10 atoms, 45 k-points, bands at 78 k-points): 16 s on 4 vCPUs (Intel Xeon).", "r²SCAN single point with band energies, 4 runs (10 atoms, 45 k-points): from 7 s (bands at 266 k-points) to 16 s (bands at 320 k-points) on 16 vCPUs (Intel Xeon), summing to 42 s.", "BoltzTraP2, band interpolation and Boltzmann transport (10 atoms, 5 bands, 595 irreducible k-points): 5 s on 4 vCPUs (AMD EPYC).", "Together these used 13 vCPU-minutes."]}}